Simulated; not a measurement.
{"formula": "Gd3YO6", "space_group": "R-3", "property": "vacancy", "of": {"defect": "O vacancy", "site": ["O", "18f", 0.0269, 0.2168, 0.4036], "charge": 0}, "method": {"name": "r²SCAN supercell, relaxed in a fixed cell", "program": "dft", "known_error": "In 25 pure metals the vacancy's energy was 0.3 eV from the measured one on average and up to 1.1 eV off, and O's in twelve oxides 0.8 eV and up to 1.9; no alloy or metallic compound was checked, and of magnetic compounds only two oxides, whose O vacancies were 0.3 and 0.9 eV too high."}, "notes": ["It is in an antiferromagnetic supercell of 80 atoms that repeats every 11.4 Å.", "In the compound the chemical potential of O is at most its element's, and wherever it is lower, the vacancy costs less by as much.", "Only the neutral defect was calculated, though in a crystal with a gap a charged one may cost less.", "An element's sites are numbered in the order in which the structure lists them.", "The remaining notes are on the crystal's structure and ground state.", "The gap in r²SCAN is typically 20 to 30% too narrow, by our tests.", "r²SCAN can choose the wrong magnetic order, or give one to a crystal that really has none."], "structure": {"cell": {"a": 9.727, "c": 11.405}, "sites": [["Gd", "18f", 0.0386, 0.2658, 0.2096], ["Y", "3a", 0, 0, 0], ["Y", "3b", 0, 0, 0.5], ["O", "18f", 0.0279, 0.1868, 0.8719], ["O", "18f", 0.0269, 0.2168, 0.4036]], "relaxed_in": "r²SCAN", "starting_structure": "a calculated one from the Materials Project"}, "values": {"formation_energy_with_its_atom_put_in_its_element_eV": 6.81, "the_same_with_no_atom_moved_eV": 6.93, "element_as": "O₂ molecules", "change_of_net_moment_muB": 0.0}, "ground_state": {"method": "r²SCAN", "program": "dft", "energy_above_hull_meV_per_atom": 15, "magnetic_order": "antiferromagnetic"}, "notes_on_the_results": {"notes": ["Of the sites that DFT relaxed, the cheapest is O2.", "Relaxing moves the nearest atoms: 3 Gd by 0.07 Å outwards on average; 1 Y by 0.05 Å outwards.", "The crystal's gap in r²SCAN is 4.35 eV, and the vacancy leaves 2.0 electrons in it, about 3.2 eV above the valence band.", "A learned potential (PET-OMat) gave DFT its first guesses, and found no other low minimum by pushing the atoms around this vacancy. Also relaxed: O1, 0.05 eV higher (its largest move is Gd's 0.07 Å and its highest filled level lies about 3.2 eV above the valence band)."]}, "run_times": {"this_property": ["The learned potential PET-OMat, relaxations of a supercell with a vacancy (79 atoms, 2 defect positions): 30 s on 16 vCPUs (Intel Xeon).", "r²SCAN relaxation in a fixed cell, 3 runs (4 k-points, spin-polarised): from 54 s to 1.8 min (both of those: 79 atoms, 6 steps) on 16 vCPUs, summing to 4.0 min.", "r²SCAN single point, 2 runs (20 atoms, spin-polarised): 13 s (16 k-points) and 1.9 min (108 k-points) on 4 vCPUs.", "r²SCAN single point, 4 runs (79 atoms, spin-polarised): from 35 s (4 k-points) to 8.9 min (3×3×3 k-mesh) on 16 vCPUs, summing to 19 min.", "Together these used 6.4 vCPU-hours.", "Its runs, timed or not, include those on the perfect crystal, but not any shared ones behind its element's energy."]}}